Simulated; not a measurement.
{"material": "amorphous Nb₆₃La₃₇ oxide", "family": "optical oxide films and glasses", "design": {"base": "La", "second": "Nb", "second_percent": 63, "third": null, "third_percent": 0, "fourth": null, "fourth_percent": 0}, "nominal_atomic_percent": {"La": 11.82, "Nb": 20.13, "O": 68.05}, "method": "One cell of this glass, which learned potentials quenched from the melt and DFT then relaxed. One cell's values scatter about the glass's. Springs kept the hot anions from pairing. So fast a quench leaves more disorder than a real glass has, and the composition may really crystallise or unmix. VASP then calculated the cells in r²SCAN+rVV10 at one k-point, without spin. A cell counts as relaxed if no force is over 0.15 eV/Å. A learned potential proposes how the ions follow a strain or a field, and directions in which it slides are pinned. That can leave one cell's modulus a fifth too high. The moduli are Voigt's averages, an upper bound. Neighbours are counted within 1.32 times the cation's usual distance to its three nearest anions, and their means are over the cations. The mean bond length averages each kind of bond's median. The formation energy is from the elements' crystals and molecules, whose runs had their own cutoff and k-meshes, with no correction. The electrons' responses are plain r²SCAN's. The spectrum is of independent electrons on a finer mesh, with the empty bands raised by HSE06's shift. Tauc's line is fitted where α is 30,000 to 200,000 per cm, and no gap is given where it ends well below the cells' lowest transitions. The index is at 633 nm, from ε∞ in a finite field, with that spectrum's dispersion.", "check_against_measurements": {"summary": "Against measurements on dense films and bulk glasses of oxides and oxynitrides, this method's mean error, and its root-mean-square error in a change, were: density 1% low and 5% (45 cases); Young's modulus 18% low and 21% (29 cases); index 1% high and 3% (34 cases); dielectric constant κ 3% low and 37% (76 cases); Tauc gap 13% low and 23% (31 cases, and 1 with no value). Over amorphous materials of all sorts, they were 1% high and 2% for 50 bond lengths, and 1% high and 13% for 53 coordination numbers. No formation energy or thermal conductivity was compared.", "properties": {"density": {"bar": "met", "least_change_taken_as_resolved": "12%"}, "Young's modulus": {"bar": "missed, with an error in a change of 21% (23% among films), against a bar of 11% and 64% for predicting no change", "least_change_taken_as_resolved": "26%"}, "refractive index": {"bar": "missed, with an error in a change of 4.1% among films, against a bar of 3.5% and 19% for predicting no change", "least_change_taken_as_resolved": "7%"}, "dielectric constant κ": {"bar": "missed, with an error in a change of 37% (45% among films), against a bar of 15% and 90% for predicting no change", "least_change_taken_as_resolved": "57%"}, "Tauc gap": {"bar": "missed, with an error in a change of 23%, against a bar of 9% and 39% for predicting no change", "least_change_taken_as_resolved": "26%"}, "mean bond length": {"bar": "missed, with an error in a change of 2.7% among films, against a bar of 2% and 22% for predicting no change", "least_change_taken_as_resolved": "4%"}, "mean coordination number": {"bar": "missed, with an error in a change of 13% (15% among films), against a bar of 10% and 69% for predicting no change", "least_change_taken_as_resolved": "17%"}}}, "known_limit": "In the comparison with measurements, five of nine films with much La or Zr had a calculated κ of 1.6 to 1.8 times the measured one, though two of LaLuO₃ had a third too little. So a rise in κ that comes from adding either may not be real.", "atoms_in_the_cell": {"La": 12, "Nb": 20, "O": 68}, "density_g_per_cm3": 5.298, "youngs_modulus_gpa": 76.788, "mean_coordination": 6.375, "mean_bond_length_angstrom": 2.217, "formation_energy_ev_per_atom": -3.237, "static_dielectric_constant": 20.544, "refractive_index": 2.098, "tauc_gap_ev": 4.652, "bulk_modulus_gpa": 73.412, "shear_modulus_gpa": 28.962, "electronic_dielectric_constant": 4.227, "hse06_gap_between_levels_at_gamma_ev": 4.616, "failures": [], "structure_from_the_learned_potential": {"cubic_cell_side_angstrom": 11.362, "positions_angstrom": {"La": [[10.417, 5.603, 10.886], [1.099, 1.956, 10.793], [3.135, 1.434, 2.93], [1.501, 8.641, 4.737], [8.975, 1.234, 7.284], [9.595, 9.875, 10.112], [6.473, 6.908, 5.3], [4.026, 10.537, 9.668], [7.68, 10.642, 3.856], [6.433, 4.479, 1.75], [0.291, 3.614, 6.133], [6.241, 6.423, 9.586]], "Nb": [[0.806, 11.137, 7.972], [4.646, 8.117, 2.706], [9.499, 6.068, 3.644], [3.062, 4.555, 0.255], [5.358, 1.011, 6.237], [9.324, 9.182, 6.696], [5.987, 2.612, 9.615], [0.835, 4.654, 2.692], [0.228, 0.411, 4.765], [9.001, 2.759, 3.35], [3.609, 7.871, 7.773], [9.236, 2.154, 0.236], [3.609, 5.313, 4.181], [10.41, 9.113, 2.136], [0.191, 7.388, 7.852], [1.856, 9.88, 1.135], [4.0, 4.121, 7.734], [8.911, 5.464, 7.505], [6.472, 0.911, 0.945], [7.707, 7.805, 0.861]], "O": [[4.598, 8.109, 6.302], [4.387, 5.289, 5.827], [3.218, 7.323, 3.835], [10.184, 3.09, 10.317], [1.203, 1.999, 4.53], [9.439, 7.594, 7.936], [2.456, 5.445, 1.86], [10.459, 4.268, 3.902], [2.264, 3.87, 7.346], [5.822, 8.807, 3.862], [4.499, 0.575, 4.683], [6.888, 1.632, 8.406], [11.249, 10.054, 0.652], [7.639, 3.738, 3.94], [5.197, 6.047, 3.23], [2.295, 0.316, 0.833], [2.61, 9.445, 8.074], [1.496, 4.478, 10.613], [7.672, 6.015, 0.273], [4.878, 2.81, 6.591], [7.954, 8.825, 5.512], [10.947, 5.604, 7.403], [4.017, 2.943, 9.289], [8.139, 1.352, 2.351], [10.994, 8.283, 6.067], [0.927, 8.572, 2.382], [10.251, 10.546, 3.323], [5.725, 7.76, 1.19], [10.682, 1.31, 0.857], [1.866, 7.154, 6.958], [7.49, 8.619, 10.614], [9.726, 7.867, 0.563], [2.086, 0.519, 9.091], [4.766, 11.303, 7.561], [8.567, 10.275, 8.057], [10.788, 0.439, 9.169], [0.122, 1.331, 6.864], [8.726, 5.336, 9.312], [9.941, 10.798, 5.868], [4.829, 8.348, 9.154], [9.213, 3.682, 6.959], [1.6, 5.122, 4.437], [5.566, 2.16, 1.952], [8.215, 0.553, 11.147], [4.82, 5.161, 11.305], [4.001, 5.946, 8.416], [10.9, 5.726, 1.905], [9.089, 3.636, 1.565], [5.365, 0.907, 10.741], [7.148, 6.211, 7.345], [0.323, 7.116, 9.663], [3.484, 9.519, 2.256], [8.919, 6.065, 5.383], [7.904, 6.397, 2.824], [10.342, 7.691, 3.605], [7.17, 0.703, 5.737], [6.069, 4.242, 8.727], [1.231, 10.657, 6.055], [3.806, 3.647, 3.505], [3.215, 2.833, 0.662], [1.428, 10.987, 3.534], [6.166, 10.768, 1.862], [0.951, 3.054, 1.944], [2.508, 9.127, 11.036], [11.246, 9.442, 8.332], [8.378, 9.112, 2.196], [9.885, 1.7, 4.65], [7.093, 2.937, 11.165]]}}, "structure_relaxed_by_dft": {"cubic_cell_side_angstrom": 11.307, "positions_angstrom": {"La": [[10.377, 5.511, 10.818], [1.038, 1.893, 10.731], [3.127, 1.386, 2.917], [1.464, 8.538, 4.697], [8.941, 1.214, 7.306], [9.592, 9.756, 10.054], [6.487, 6.887, 5.249], [4.018, 10.54, 9.686], [7.621, 10.629, 3.865], [6.43, 4.495, 1.733], [0.252, 3.572, 6.038], [6.219, 6.459, 9.554]], "Nb": [[0.878, 11.06, 7.926], [4.616, 8.053, 2.674], [9.499, 6.033, 3.61], [3.135, 4.396, 11.279], [5.333, 0.993, 6.274], [9.274, 9.135, 6.679], [5.918, 2.69, 9.599], [0.968, 4.671, 2.561], [0.228, 0.371, 4.708], [8.972, 2.777, 3.348], [3.59, 7.923, 7.742], [9.171, 2.103, 0.267], [3.623, 5.27, 4.212], [10.373, 9.073, 2.112], [0.186, 7.332, 7.826], [1.868, 9.804, 1.103], [3.896, 4.209, 7.717], [8.846, 5.418, 7.461], [6.427, 0.919, 0.947], [7.676, 7.785, 0.89]], "O": [[4.537, 8.086, 6.236], [4.4, 5.246, 5.878], [3.175, 7.235, 3.757], [10.099, 3.008, 10.258], [1.234, 1.939, 4.516], [9.369, 7.554, 7.938], [2.533, 5.33, 1.646], [10.409, 4.231, 3.852], [2.168, 3.966, 7.31], [5.795, 8.765, 3.814], [4.518, 0.566, 4.691], [6.795, 1.682, 8.39], [11.212, 10.039, 0.645], [7.586, 3.719, 3.945], [5.2, 5.995, 3.27], [2.358, 0.271, 0.759], [2.529, 9.484, 8.062], [1.389, 4.363, 10.536], [7.694, 6.01, 0.26], [4.682, 2.714, 6.754], [7.897, 8.804, 5.486], [10.876, 5.552, 7.38], [3.855, 3.233, 9.453], [8.091, 1.352, 2.311], [10.916, 8.189, 6.036], [0.926, 8.501, 2.335], [10.222, 10.515, 3.313], [5.695, 7.66, 1.163], [10.615, 1.286, 0.926], [1.864, 7.158, 6.933], [7.451, 8.616, 10.59], [9.695, 7.87, 0.566], [2.148, 0.602, 9.002], [4.81, 11.129, 7.538], [8.505, 10.225, 8.031], [10.825, 0.392, 9.185], [0.135, 1.295, 6.849], [8.65, 5.263, 9.263], [9.879, 10.738, 5.833], [4.838, 8.397, 9.095], [9.143, 3.633, 6.916], [1.592, 5.132, 4.359], [5.555, 2.175, 1.976], [8.154, 0.514, 11.09], [4.923, 5.088, 11.23], [3.906, 6.028, 8.438], [10.868, 5.696, 1.864], [9.027, 3.637, 1.551], [5.281, 1.01, 10.688], [7.102, 6.215, 7.313], [0.295, 7.12, 9.645], [3.475, 9.467, 2.243], [8.905, 6.029, 5.359], [7.887, 6.387, 2.805], [10.343, 7.658, 3.603], [7.151, 0.741, 5.745], [5.961, 4.272, 8.623], [1.226, 10.564, 5.99], [3.738, 3.604, 3.546], [3.205, 2.785, 0.686], [1.438, 10.893, 3.466], [6.087, 10.703, 1.817], [0.976, 2.995, 1.984], [2.517, 9.016, 10.959], [11.171, 9.388, 8.23], [8.345, 9.06, 2.246], [9.85, 1.685, 4.626], [7.076, 2.947, 11.088]]}}, "run_times": ["melt and quench on the learned potential PET-MAD-S 1.6 (with VASP's single points, to correct its pressure), 6 runs (100 to 101 atoms): 5,228 to 6,648 s each on 4 vCPUs (AMD EPYC).", "r²SCAN+rVV10 relaxation in VASP, 6 runs (100 to 101 atoms): 658 to 4,315 s each on 16 vCPUs (AMD EPYC, Intel Xeon).", "r²SCAN response to a field in VASP, 4 runs (100 atoms): 2,566 to 4,754 s each on 16 vCPUs (AMD EPYC, Intel Xeon).", "r²SCAN+rVV10 force constants in VASP, 4 runs (100 atoms): 746 to 1,224 s each on 16 vCPUs (AMD EPYC, Intel Xeon).", "r²SCAN+rVV10 elastic constants in VASP, 6 runs (100 to 101 atoms): 1,189 to 2,476 s each on 16 vCPUs (AMD EPYC, Intel Xeon).", "HSE06 levels in VASP, 4 runs (100 atoms): 353 to 667 s each on 16 vCPUs (AMD EPYC, Intel Xeon).", "r²SCAN optical spectrum in VASP, 4 runs (100 atoms): 784 to 1,145 s each on 16 vCPUs (AMD EPYC, Intel Xeon).", "r²SCAN response to a field in VASP (again, by damped steps, as the Born charges had missed their sum rule) (100 atoms): 6,274 s on 16 vCPUs (AMD EPYC)."]}